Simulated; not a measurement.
{"formula": "MnTiWO6", "space_group": "P-31c", "property": "lattice thermal conductivity", "of": {"temperature_K": 300}, "method": {"name": "harmonic phonons by finite displacements in r²SCAN+U", "program": "Our DFT code for the forces and phonopy 4.13 for the interpolation, with our own scripts for the force constants and sums", "known_error": "In our tests of r²SCAN, 11 of 136 crystals with a measured structure had an imaginary mode, and in 7 crystals whose lowest mode was at 20i to 73i cm⁻¹, VASP's lay within 9 cm⁻¹ of it."}, "notes": ["The values leave out spin–orbit coupling.", "The remaining notes are on the crystal's structure and ground state.", "In our tests on oxides of divalent Mn or Ni, the gap in r²SCAN with a U was mostly too narrow, by up to 1.8 eV.", "r²SCAN+U can choose the wrong magnetic order, or give one to a crystal that really has none."], "caution": "Some of these results are doubtful; see the notes after them.", "values": {"conductivity_W_per_m_K": null}, "structure": {"cell": {"a": 5.079, "c": 9.189}, "sites": [["Mn", "2b", 0, 0, 0], ["Ti", "2c", "1/3", "2/3", 0.25], ["W", "2d", "2/3", "1/3", 0.25], ["O", "12i", 0.006, 0.3613, 0.6363]], "relaxed_in": "r²SCAN+U (U = 1.7 eV on Mn, 1.4 eV on Ti and 3 eV on W)", "starting_structure": "a calculated one from the Alexandria database"}, "ground_state": {"method": "r²SCAN+U", "program": "our DFT code", "energy_above_hull_meV_per_atom": 61, "magnetic_order": "antiferromagnetic"}, "notes_on_the_results": {"notes": ["No conductivity was calculated, since the Boltzmann equation needs every phonon to be real.", "There are imaginary modes at 2 of the 4 wavevectors that were calculated. The lowest calculated mode is 86i cm⁻¹ at Γ. It has 56% of its kinetic energy on W and 43% on Ti, and moves the atoms mostly along c. Ti moves furthest. So the crystal would distort at 0 K, unless zero-point motion prevents it. Heat can make such a structure stable, which harmonic phonons can't show."]}, "run_times": {"this_property": ["Our DFT code, r²SCAN+U single point, 48 runs (spin-polarised): from 20 s (18 atoms, 144 k-points) to 82 s (36 atoms, 72 k-points) on 16 vCPUs, summing to 42 min.", "Our DFT code, PBEsol+U single point (18 atoms, 48 k-points, spin-polarised): 9 s on 4 vCPUs (AMD EPYC).", "Our DFT code, PBEsol+U single point (18 atoms, 256 k-points, spin-polarised): 10 s on 16 vCPUs (AMD EPYC).", "Our DFT code, PBEsol+U relaxation (18 atoms, 48 k-points, spin-polarised, 6 steps): 10 s on 16 vCPUs (AMD EPYC).", "Our DFT code, PBEsol+U single point with band energies, 2 runs (18 atoms, 256 k-points, spin-polarised): 11 s (bands at 11 k-points) and 16 s (bands at 72 k-points) on 16 vCPUs (AMD EPYC).", "Our DFT code, PBEsol+U DFPT permittivity and Born charges with their ground state (18 atoms, 75 k-points, further k-points of its own for the field's response, spin-polarised): 32 s on 16 vCPUs (AMD EPYC).", "phonopy, phonon spectrum and thermal properties from given force constants (18 atoms): 5 s on 4 vCPUs (AMD EPYC).", "phonopy, phonon density of states from given force constants (18 atoms): 3 s on 4 vCPUs (AMD EPYC).", "Together these used 11 vCPU-hours."]}}